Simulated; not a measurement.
{"formula": "Bi3Te2Se2", "space_group": "C2/m", "property": "optical response and colour of a metal", "method": {"name": "r²SCAN+rVV10", "program": "dft", "known_error": "In our tests on 21 metals, its reflectance near 633 nm missed the measured one by 4 percentage points in the median, but by 19 to 28 in copper, TiN and AuAl₂, and in an earlier test by 38 in VN."}, "notes": ["The spectrum is that of independent particles, without local fields or spin–orbit coupling. The free electrons' damping isn't calculated, but taken as 0.1 eV. The transitions between bands are smeared by 0.1 eV, and their lifetimes, which would smooth peaks and dips, are left out.", "A reflectance is a flat surface's at normal incidence, and the colour is that of its mirror reflection in daylight. They and ε are means over polarisations. The film is free-standing and has that mean ε, and the sunlight is AM1.5G. The sphere is far smaller than the wavelength, and a value for a range is a mean over photon energy.", "The lowest plasmon is taken as the first energy at which ε₁ rises through zero with an ε₂ under 2, or under 5 if that zero is sharp. The strongest peak of energy loss can lie far higher."], "values": {"unscreened_plasma_energy_of_free_electrons_eV": 3.94, "least_unscreened_plasma_energy_over_polarisations_eV": 2.36, "polarisation_of_plasmon_and_onset": "in the direction in which the crystal conducts best", "lowest_plasmon_eV": 6.35, "interband_onset_eV": null, "reflectance_percent": {"450 nm": 63, "550 nm": 58, "633 nm": 51, "650 nm": 50}, "permittivity_at_633_nm": {"ε1": 21, "ε2": 22}, "interband_ε2": {"0.5 eV": 22, "0.75 eV": 17, "1 eV": 7.0, "1.25 eV": 7.2, "1.5 eV": 6.4, "2 eV": 23, "3 eV": 23, "5 eV": 3.0}, "colour_CIELAB": {"L*": 80, "a*": -3, "b*": -5, "C*": 6}, "sunlight_absorbed_by_an_opaque_piece_percent": 46, "daylight_through_a_10_nm_film_percent": 13, "width_of_hyperbolic_range_eV": 0.35, "absorption_of_a_small_sphere_in_water_um2_per_um3": {"400 to 700 nm": 8.0, "700 to 1350 nm": 4.9}, "mean_interband_ε2_from_800_to_2500_nm": 11}, "structure": {"cell": {"a": 14.271, "b": 4.34, "c": 7.443, "beta": 94.35}, "sites": [["Bi", "2a", 0, 0, 0], ["Bi", "4i", 0.2582, 0, 0.7509], ["Te", "4i", 0.1172, 0, 0.3861], ["Se", "4i", 0.3719, 0, 0.0961]], "relaxed_in": "r²SCAN+rVV10", "starting_structure": "a calculated one from the Alexandria database"}, "ground_state": {"method": "r²SCAN+rVV10", "program": "dft", "energy_above_hull_meV_per_atom": 78, "magnetic_order": "none"}, "notes_on_the_results": {"notes": ["The free electrons' plasma energy is 3.94 eV (5.4 at 45° from a, 3.5 along b and 2.4 at 41° from c). The plasmon is given for light polarised in the direction in which the crystal conducts best. That polarisation's ε₁ first rises through zero at 1.43 eV, but with an ε₂ of 7.0 that is too damped to count as a plasmon. The lowest zero that is sharp, or has little loss, is the plasmon at 6.35 eV.", "Up to 8 eV, the mean ε₂ of the transitions between bands has a local peak of 33 at 2.4 eV. For light polarised in the direction in which the crystal conducts best, the ε₂ of the transitions between bands is already over 1 at 0.3 eV, the lowest energy that is looked at, so no onset is given. A clear window, in which it stays under 1 just above the plasmon, is looked for only where the plasmon lies under 5 eV.", "At 633 nm, depending on the polarisation, the reflectance runs from 50 to 54%, a contrast of 4 points.", "Between 0.5 and 5 eV, a small sphere of it in water absorbs with its most prominent peak at 1.39 eV, where its cross-section for each volume is 7.4 μm² per μm³ and ε is −2.1 + 8.0i for the polarisation that absorbs most. By 5 eV that cross-section has risen further, to 181. The sphere's plasmon needs ε₁ near −3.5 and a small ε₂.", "From 0.83 eV to 1.18 eV the crystal is hyperbolic: ε₁ is negative for one polarisation and positive for another, and in both larger in size than ε₂. The loss matters least at 0.95 eV, where ε is −27 + 13i at 42° from a and 14 + 6.5i at 37° from c. Its lower end is set by the positive ε₁, and just beyond it ε is 9.3 + 9.7i at 39° from c. Its upper end is set by the negative ε₁, and just beyond it ε is −11 + 11i at 45° from a."]}, "run_times": {"this_property": ["r²SCAN+rVV10 single point with independent-particle optics (7 atoms, 270 k-points, 62 empty bands): 19 min on 16 vCPUs (AMD EPYC)."]}}